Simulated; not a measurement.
{"material": "amorphous Sb₂₄Ge₁₈S₅₈", "family": "selector and phase-change alloys", "design": {"base": "S", "second": "Sb", "second_percent": 24, "third": "Ge", "third_percent": 18, "fourth": null, "fourth_percent": 0}, "nominal_atomic_percent": {"Ge": 18.0, "S": 58.0, "Sb": 24.0}, "method": "One cell of this glass, which learned potentials quenched from the melt and DFT then relaxed. One cell's values scatter about the glass's. The melts were cooled under a load, which was chosen to bring six trial glasses near their measured densities. So fast a quench leaves more disorder than a real glass has, and the composition may really crystallise or unmix. VASP then calculated the cells in r²SCAN+rVV10 at one k-point, without spin. A learned potential proposes how the ions follow a strain or a field, and directions in which it slides are pinned. That can leave one cell's modulus a fifth too high. The moduli are Voigt's averages, an upper bound. Neighbours are counted within 0.4 Å of the sum of their covalent radii but not across four-membered rings, and their means are over the atoms. The mean bond length averages each kind of bond's median. The formation energy is from the elements' crystals and molecules, with no correction. The electrons' responses are plain r²SCAN's. The spectrum is of independent electrons on a finer mesh, with the empty bands raised by HSE06's shift. Tauc's line is fitted where α is 100,000 to 400,000 per cm. The index is at 1550 nm, from that spectrum alone. The index leaves out the defects' absorption, below the Tauc gap or under 0.25 eV in r²SCAN. A nearly gapless cell's index can be a fifth from the others'.", "check_against_measurements": {"summary": "Against measurements on chalcogenide films and glasses, this method's mean error, and its root-mean-square error in a change, were: density 3% low and 4% (32 cases, and 1 with no value); Young's modulus 14% low and 20% (32 cases); index 7% high and 11% (18 cases); dielectric constant κ 4% high and 24% (8 cases, and 2 with no value); Tauc gap 22% low and 29% (27 cases). Over amorphous materials of all sorts, they were 1% high and 2% for 50 bond lengths, and 1% high and 13% for 53 coordination numbers. Between like materials the Tauc gap did no better than predicting no change. There were too few cases to judge dielectric constant κ. No formation energy or thermal conductivity was compared.", "properties": {"density": {"bar": "met", "least_change_taken_as_resolved": "10%"}, "Young's modulus": {"bar": "missed, with an error in a change of 20%, against a bar of 13% and 44% for predicting no change", "least_change_taken_as_resolved": "22%"}, "refractive index": {"bar": "missed, with an error in a change of 11%, against a bar of 3.5% and 22% for predicting no change", "least_change_taken_as_resolved": "13%"}, "mean bond length": {"bar": "missed, with an error in a change of 2.7% among films, against a bar of 2% and 22% for predicting no change", "least_change_taken_as_resolved": "4%"}, "mean coordination number": {"bar": "missed, with an error in a change of 13% (15% among films), against a bar of 10% and 69% for predicting no change", "least_change_taken_as_resolved": "17%"}}, "failed": {"Tauc gap, between like materials": "an error in a change of 29%, against a bar of 9% and 24% for predicting no change"}}, "atoms_in_the_cell": {"Ge": 18, "S": 58, "Sb": 24}, "density_g_per_cm3": 3.631, "youngs_modulus_gpa": 20.094, "mean_coordination": 2.58, "mean_bond_length_angstrom": 2.4, "formation_energy_ev_per_atom": -0.208, "static_dielectric_constant": 15.056, "refractive_index": 2.648, "tauc_gap_ev": 1.76, "bulk_modulus_gpa": 15.5, "shear_modulus_gpa": 7.825, "electronic_dielectric_constant": 7.165, "hse06_gap_between_levels_at_gamma_ev": 0.904, "failures": [], "structure_from_the_learned_potential": {"cubic_cell_side_angstrom": 14.082, "positions_angstrom": {"Ge": [[6.167, 8.9, 11.929], [6.679, 10.813, 8.866], [9.183, 9.616, 3.245], [4.022, 11.24, 5.712], [10.428, 6.426, 12.659], [7.499, 12.484, 11.97], [7.651, 7.169, 10.468], [13.764, 7.026, 12.203], [1.221, 10.363, 6.626], [4.392, 7.957, 0.808], [2.55, 0.37, 4.747], [0.85, 13.139, 10.854], [0.207, 6.489, 6.142], [13.792, 10.034, 12.091], [11.888, 9.146, 6.223], [5.808, 6.184, 3.394], [5.127, 0.511, 0.175], [4.971, 2.428, 9.112]], "S": [[4.507, 7.385, 10.642], [6.08, 7.132, 13.603], [0.813, 11.357, 1.131], [2.83, 6.45, 1.183], [0.405, 8.577, 13.636], [4.468, 13.279, 4.837], [3.529, 13.189, 13.647], [2.589, 0.426, 10.641], [13.674, 13.302, 9.036], [8.319, 10.713, 13.069], [13.308, 9.658, 4.595], [13.999, 0.009, 12.653], [0.362, 5.985, 3.954], [8.836, 10.271, 9.214], [5.541, 8.316, 2.704], [3.237, 11.083, 7.774], [6.787, 4.945, 10.886], [12.485, 2.158, 7.209], [1.51, 11.055, 11.252], [6.263, 4.617, 1.869], [9.714, 9.72, 5.723], [3.291, 2.44, 5.095], [12.253, 7.052, 6.917], [10.6, 7.642, 3.517], [7.441, 7.142, 8.217], [1.35, 5.814, 11.426], [10.697, 4.383, 4.847], [1.854, 0.271, 2.629], [13.648, 2.785, 10.425], [12.973, 8.468, 10.653], [9.005, 5.176, 13.743], [7.609, 6.282, 4.72], [4.05, 5.662, 4.613], [11.023, 2.21, 13.092], [5.393, 1.088, 2.313], [4.345, 0.63, 7.945], [9.147, 1.391, 6.073], [3.903, 9.875, 13.919], [2.24, 10.702, 4.502], [12.098, 10.534, 7.938], [4.524, 2.558, 13.513], [12.148, 11.403, 12.676], [10.915, 10.847, 2.265], [0.879, 13.707, 5.983], [6.115, 3.539, 7.559], [6.189, 1.616, 10.79], [9.918, 6.72, 10.506], [9.187, 13.492, 10.928], [3.366, 3.759, 9.967], [0.704, 4.76, 7.466], [1.919, 7.887, 6.473], [12.893, 0.569, 1.544], [5.801, 12.064, 10.575], [9.696, 1.795, 2.309], [6.958, 12.075, 6.986], [7.176, 13.881, 13.742], [12.407, 5.43, 12.895], [10.502, 8.321, 13.827]], "Sb": [[5.484, 1.559, 5.993], [1.281, 2.009, 12.033], [6.419, 10.104, 5.517], [5.457, 8.59, 7.874], [10.606, 0.314, 0.57], [9.296, 5.453, 3.111], [2.138, 7.479, 9.803], [10.36, 9.825, 11.857], [4.204, 3.209, 1.854], [11.849, 2.533, 3.311], [9.018, 3.746, 6.717], [14.003, 12.817, 2.909], [2.444, 7.342, 3.69], [9.893, 11.607, 7.45], [11.804, 1.194, 10.918], [3.256, 11.672, 1.51], [9.817, 3.076, 9.726], [8.317, 3.328, 12.272], [11.478, 0.689, 5.543], [0.592, 1.24, 7.954], [8.004, 0.822, 9.24], [12.445, 8.963, 2.349], [3.035, 5.457, 7.993], [4.698, 5.406, 12.14]]}}, "structure_relaxed_by_dft": {"cubic_cell_side_angstrom": 14.069, "positions_angstrom": {"Ge": [[6.061, 8.883, 12.152], [6.78, 10.83, 8.814], [9.511, 9.636, 3.071], [4.182, 11.396, 5.681], [10.275, 6.205, 12.829], [7.431, 12.469, 12.04], [7.524, 7.068, 10.586], [13.631, 6.9, 12.248], [1.37, 10.616, 6.758], [4.416, 7.881, 1.035], [2.687, 0.462, 4.595], [0.575, 12.965, 10.447], [0.254, 6.572, 6.38], [13.523, 9.872, 11.669], [11.937, 9.135, 6.257], [5.914, 6.217, 3.853], [4.673, 0.596, 13.53], [4.872, 2.428, 9.062]], "S": [[4.558, 7.854, 10.584], [6.02, 6.979, 13.762], [0.532, 11.162, 1.443], [2.791, 6.504, 1.578], [0.245, 8.698, 13.421], [4.628, 13.388, 4.676], [3.04, 12.862, 13.495], [2.402, 0.158, 10.318], [13.389, 13.489, 8.664], [8.457, 10.865, 13.235], [13.452, 9.812, 4.773], [13.816, 13.722, 12.387], [0.541, 6.036, 4.223], [8.944, 10.343, 9.224], [5.685, 8.258, 2.853], [3.465, 11.279, 7.783], [6.71, 4.928, 10.886], [12.625, 2.434, 6.821], [1.143, 10.819, 10.544], [6.408, 4.339, 2.786], [9.848, 9.811, 5.697], [3.319, 2.586, 4.883], [12.18, 7.005, 6.875], [10.864, 7.745, 3.495], [7.55, 7.222, 8.302], [1.377, 5.753, 11.721], [10.48, 4.387, 4.402], [1.789, 0.192, 2.55], [13.631, 2.732, 10.485], [12.752, 8.081, 10.538], [8.951, 4.79, 13.88], [7.827, 6.628, 4.934], [4.179, 5.922, 5.169], [11.117, 2.051, 13.067], [4.933, 1.057, 1.815], [4.404, 0.701, 7.745], [9.253, 1.193, 5.778], [3.861, 9.724, 14.035], [2.346, 10.79, 4.602], [12.145, 10.388, 8.068], [5.484, 3.427, 13.627], [11.883, 11.248, 12.174], [11.272, 10.881, 2.123], [1.104, 13.775, 5.961], [6.031, 3.679, 7.618], [6.094, 1.61, 10.739], [9.796, 6.469, 10.671], [9.054, 13.631, 10.992], [3.175, 3.57, 10.0], [0.672, 4.873, 7.777], [1.879, 8.034, 6.83], [12.896, 0.433, 1.355], [5.818, 11.863, 10.588], [9.565, 1.5, 2.164], [7.117, 12.147, 6.981], [6.743, 13.534, 13.83], [12.333, 5.325, 13.08], [10.284, 8.124, 13.971]], "Sb": [[5.567, 1.887, 5.898], [1.238, 1.607, 11.967], [6.54, 10.216, 5.449], [5.574, 8.625, 7.811], [10.605, 0.058, 0.487], [9.168, 6.001, 2.922], [2.14, 7.499, 10.138], [10.05, 9.528, 11.9], [4.304, 3.393, 1.725], [11.643, 2.555, 2.989], [8.946, 3.589, 6.251], [13.834, 12.894, 3.065], [2.56, 7.457, 4.021], [10.044, 11.638, 7.459], [11.689, 1.202, 10.704], [3.156, 11.685, 1.451], [9.724, 3.216, 9.752], [8.678, 2.78, 12.484], [11.626, 0.762, 5.362], [0.601, 1.402, 7.8], [7.946, 0.915, 9.225], [12.987, 9.171, 2.363], [3.026, 5.467, 8.301], [4.735, 5.315, 12.257]]}}, "run_times": ["melt and quench on a learned NEP in LAMMPS, and an anneal on PET-MAD-S 1.6, 6 runs (100 atoms): 1,544 to 1,583 s each on 4 vCPUs (AMD EPYC).", "r²SCAN+rVV10 relaxation in VASP, 6 runs (100 atoms): 411 to 2,154 s each on 16 vCPUs (AMD EPYC).", "r²SCAN response to a field in VASP, 4 runs (100 atoms): 1,035 to 2,242 s each on 16 vCPUs (AMD EPYC).", "r²SCAN+rVV10 force constants in VASP, 4 runs (100 atoms): 276 to 727 s each on 16 vCPUs (AMD EPYC, Intel Xeon).", "r²SCAN+rVV10 elastic constants in VASP, 6 runs (100 atoms): 569 to 1,158 s each on 16 vCPUs (AMD EPYC, Intel Xeon).", "HSE06 levels in VASP, 4 runs (100 atoms): 128 to 219 s each on 16 vCPUs (AMD EPYC, Intel Xeon).", "r²SCAN optical spectrum in VASP, 4 runs (100 atoms): 382 to 724 s each on 16 vCPUs (AMD EPYC)."]}